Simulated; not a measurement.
{"formula": "Sc3MoO7", "space_group": "C222_1", "property": "effective masses", "method": {"name": "r²SCAN+U without spin–orbit coupling or phonons, as the bare bands' conductivity masses, averaged over each edge's carriers at 300 K", "program": "The DFT code and BoltzTraP2 26.3.1", "known_error": "We have no test on magnets, whose masses depend strongly on the functional and the U."}, "notes": ["A carrier's mass is the harmonic mean over directions.", "The distance to the next band is the least at one k-point, among the states within 0.1 eV of the edge.", "A density-of-states mass is that of one band with both spins which would hold as many carriers.", "The moments are held in their order, which a real crystal may have lost at 300 K. Another order, even of nearly the same energy, can halve or double a heavy mass.", "These masses can depend strongly on the U, and with the same U two codes differed by a quarter in one of our tests. Real carriers in such a crystal may hop as small polarons, which are left out.", "Coordinates of k are in the reciprocal axes of the conventional cell.", "The remaining notes are on the crystal's structure and ground state.", "The gap in r²SCAN+U may be too narrow, but a U on Mo or W can also open a gap in a crystal that is really a metal.", "r²SCAN+U can choose the wrong magnetic order, or give one to a crystal that really has none.", "A U can give moments to a compound with one d electron that really has none, as it does the metal SrVO₃, and VO₂, whose ions really pair."], "caution": "The crystal's structure or ground state is in some doubt; see the notes after the results.", "structure": {"cell": {"a": 7.177, "b": 9.969, "c": 7.013}, "sites": [["Sc", "4a", 0.0437, 0, 0], ["Sc", "8c", 0.2298, 0.2653, 0.7571], ["Mo", "4a", 0.5055, 0, 0], ["O", "4b", 0, 0.1299, 0.25], ["O", "4b", 0, 0.5872, 0.25], ["O", "4b", 0, 0.8596, 0.25], ["O", "8c", 0.188, 0.3685, 0.0436], ["O", "8c", 0.2114, 0.3763, 0.4702]], "relaxed_in": "r²SCAN+U (U = 2.7 eV on Mo)", "starting_structure": "a calculated one from the Alexandria database"}, "values": {"electron_mass_mₑ": 1.3, "electron_masses_by_direction_mₑ": {"along c": 0.91, "along b": 1.5, "along a": 1.8}, "electron_density_of_states_mass_mₑ": 0.77, "effective_density_of_conduction_states_at_300_K_per_cm3": 1.7e+19, "conduction_bottom_at": "Γ", "distance_to_the_next_conduction_band_of_its_spin_eV": 0.45, "distance_to_the_conduction_bottom_of_the_other_spin_eV": 0.5, "hole_mass_mₑ": 2.0, "hole_masses_by_direction_mₑ": {"along b": 1.4, "along a": 1.9, "along c": 3.4}, "hole_density_of_states_mass_mₑ": 1.2, "effective_density_of_valence_states_at_300_K_per_cm3": 3.4e+19, "valence_top_at": "zone-boundary point k = (0, 1, 0)", "distance_to_the_next_valence_band_of_its_spin_eV": 0.24, "distance_to_the_valence_top_of_the_other_spin_eV": 1.06}, "ground_state": {"method": "r²SCAN+U", "program": "dft", "energy_above_hull_meV_per_atom": 78, "magnetic_order": "ferromagnetic", "kind_of_order_is_decided_in_this_method": false}, "notes_on_the_results": {"notes": ["The remaining notes are on the crystal's structure and ground state.", "The magnetic order is undecided, since the lowest states are too close to rank with confidence.", "The gap depends on the order: in r²SCAN+U and on the same k-points, another state, with opposed spins and no net moment, has a gap that is 0.27 eV wider."]}, "run_times": {"this_property": ["r²SCAN+U single point with band energies, 6 runs (22 atoms, 6×6×6 k-mesh, spin-polarised): from 26 s (bands at 4 k-points) to 91 s (bands at 320 k-points) on 16 vCPUs (AMD EPYC), summing to 6.0 min.", "BoltzTraP2, band interpolation and Boltzmann transport (22 atoms, 3 bands, 510 irreducible k-points): 13 s on 4 vCPUs (AMD EPYC).", "Together these used 97 vCPU-minutes."]}}